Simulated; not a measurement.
{"formula": "PbPa2O7", "space_group": "R-3m", "property": "spin–orbit splittings at the band edges", "method": {"name": "r²SCAN with spin–orbit coupling", "program": "dft", "known_error": "In our tests on 11 semiconductors with no atom heavier than tellurium, r²SCAN's split-off energies were typically 5% under the measured ones (in Carrier and Wei, arXiv:cond-mat/0403409), while its gaps are usually too narrow, and its spin splittings have had only one test against measurement (Sakano et al., arXiv:1205.3005)."}, "notes": ["The bands, and so the gap, were made self-consistent with spin–orbit coupling, with no atom moved.", "The crystal has an inversion, which with time reversal keeps every level twofold, so no band's spins are split.", "Coordinates of k are in the reciprocal axes of the conventional cell.", "The remaining notes are on the crystal's structure and ground state.", "Few compounds of Pa have been made, so a missing competing phase is likelier than usual.", "Where empty 5f levels set the gap, that in r²SCAN can be far narrower than a hybrid functional's, and we haven't tested it against measurement."], "structure": {"cell": {"a": 3.829, "c": 31.491}, "sites": [["Pb", "3a", 0, 0, 0], ["Pa", "6c", 0, 0, 0.4336], ["O", "3b", 0, 0, 0.5], ["O", "6c", 0, 0, 0.0732], ["O", "6c", 0, 0, 0.2203], ["O", "6c", 0, 0, 0.3572]], "relaxed_in": "r²SCAN", "starting_structure": "a calculated one from the Alexandria database"}, "values": {"r²SCAN_gap_without_the_coupling_eV": 1.14, "r²SCAN_gap_with_the_coupling_eV": 1.11, "valence_top_at": "near k = (0.32, 0, 1.11)", "conduction_bottom_at": "zone-boundary point k = (0, 0, 1.5)", "valence_spin_splitting_meV": 0, "valence_spin_splitting_coefficient_α_eV_Å": 0, "conduction_spin_splitting_meV": 0, "conduction_spin_splitting_coefficient_α_eV_Å": 0}, "ground_state": {"method": "r²SCAN", "program": "dft", "energy_above_hull_meV_per_atom": 72, "magnetic_order": "none"}, "notes_on_the_results": {"notes": ["Without the coupling, neither edge is a threefold level that lies clear of the other bands, so no split-off energy is given."]}, "run_times": {"this_property": ["r²SCAN+SOC single point with band energies (10 atoms, 100 k-points, with a search for the band edges over many further k-points): 12 s on 16 vCPUs (Intel Xeon)."]}}